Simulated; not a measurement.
{"formula": "CuMnOSe", "space_group": "P4/nmm", "property": "magnetocrystalline anisotropy and orbital moments", "method": {"name": "r²SCAN with spin–orbit coupling, in the projected form, by second variation", "program": "dft", "known_error": "Our tests hardly cover such a crystal, and so don't give its error. r²SCAN has no unique form for spins that can tilt. On 60 random magnets with small cells, in the DFT code but with older PAW data and coarser k-meshes, the spin–orbit part in its multicollinear form, which we trust less, differed from the projected form's by a median of 21%, and had the other sign for 6. In the projected form, second variation came within 10% of self-consistent runs for 56 of the 58 of those that had both."}, "notes": ["The anisotropy is for 0 K, and includes the dipolar energy. We haven't tested the orbital moments against measurements.", "The remaining notes are on the crystal's structure and ground state.", "r²SCAN can choose the wrong magnetic order, or give one to a crystal that really has none."], "caution": "Some of these results are doubtful; see the notes after them.", "values": {"anisotropy_constant_MJ_per_m3": 0.13, "anisotropy_energy_meV_per_magnetic_atom": 0.029, "easy_axis": "[110]", "hard_axis": "c", "direction_is_clear_of_the_known_error": false, "orbital_moments_μB": {"spins along [110]": {"Cu": 0.021, "Mn": 0.014}, "spins along [1 −1 0]": {"Cu": 0.021, "Mn": 0.012}}}, "structure": {"origin_choice": 2, "cell": {"a": 3.805, "c": 9.525}, "sites": [["Cu", "2c", 0.25, 0.25, 0.0268], ["Mn", "2c", 0.25, 0.25, 0.6172], ["O", "2a", 0.75, 0.25, 0], ["Se", "2c", 0.25, 0.25, 0.3435]], "relaxed_in": "r²SCAN", "starting_structure": "a calculated one from the Open Quantum Materials Database"}, "ground_state": {"method": "r²SCAN", "program": "dft", "energy_above_hull_meV_per_atom": 424, "magnetic_order": "antiferromagnetic"}, "notes_on_the_results": {"notes": ["In the calculated order, spins are opposed in half of the Cu–Cu pairs at 2.74 Å and in half of the Mn–Mn pairs at 3.50 Å. The real crystal's pattern can be another.", "These values may be far off, even in sign, since it is an insulator whose Cu has 5 of one spin's d orbitals, and 4 of the other's, over 80% full.", "Spin–orbit coupling is added to the collinear state by second variation. In r²SCAN the spin moments within atomic spheres are Cu ±0.56, Mn ±4.40, Se ±0.03 μB. The magnetic atoms are taken to be those of Cu and Mn. Without spin–orbit coupling, and on a rough k-mesh, the gap is about 0.6 eV.", "The easiest direction comes out as [110]. Spins along [1 −1 0] cost 0.0287 meV per magnetic atom more, and along c, the hardest, 0.1018. The barrier between the first two is K = 0.133 MJ/m³, to within about 0.010 from the k-points and their smearing. K is less than semilocal functionals usually miss by in an insulator, so which direction is easier isn't settled. The order has less symmetry than the crystal, and these directions are for one of its domains.", "In meV per magnetic atom, the energy along [1 −1 0] less that along [110] is made of −0.018 from spin–orbit coupling in second variation and +0.046 from the dipolar fields between the atoms (without a sample's shape). Half the change in each element's spin–orbit energy is Cu −0.001, Mn +0.013, O +0.000, Se −0.029. That splits what two elements cause together equally between them, and would add up to the first part if second order were exact.", "Orbital moments are means over a site's atoms, projected on orthogonalised (Löwdin) atomic orbitals, in second variation, and positive where parallel to the atom's spin.", "The dipolar part is summed over the spin density of the run without spin–orbit coupling. It leaves out each atom's field on itself, taking an atom to be all the points that lie nearest to it. With touching spheres as the atoms, it would be +0.047 meV per magnetic atom, in place of +0.046.", "In its projected form, r²SCAN sees the spin density only along the direction that is being tested, so a tilt of the spins away from that direction has no exchange field.", "The finest k-mesh has 600 points, with a smearing of 0.05 eV. The directions are compared by their free energies at that smearing. The PAW data and the cutoff, of 594 eV, are the defaults of the DFT code.", "The remaining notes are on the crystal's structure and ground state.", "In its magnetic order, a distortion strains the crystal by up to 0.3%, which is averaged out in the structure that is given.", "Without a U, the gap in r²SCAN of a compound with moments on an open d shell can be several times too narrow."]}, "run_times": {"this_property": ["r²SCAN single point (16 atoms, 75 k-points, spin-polarised): 16 s on 8 vCPUs (Intel Xeon).", "NumPy and SciPy, dipolar sum over the spin density: 6 s on 8 vCPUs (Intel Xeon).", "r²SCAN single point with force-theorem magnetic anisotropy, continued from the converged state (16 atoms, 75 k-points, 600-point k-mesh for the non-self-consistent bands, spin-polarised): 4.3 min on 8 vCPUs (Intel Xeon).", "Together these used 38 vCPU-minutes."]}}